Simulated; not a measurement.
{"formula": "PbCuOsO5", "space_group": "C2/c", "property": "magnetic ground state among collinear orders", "method": {"name": "r²SCAN+U (U = 3 eV on Cu)", "program": "dft", "known_error": "It can choose the wrong order, or give one to a crystal that really has none, and on three antiferromagnets of divalent Cu in our tests, r²SCAN with a U made the strongest coupling 1.3 to 1.9 times the measured one. Its competing phases and elements may have used any of our builds. Put on one zero, their energies agreed within 0.13 meV per atom in nine of ten, but about one magnetic run in fifty ended in another state."}, "notes": ["The moments are spins alone, and a site's is that within a sphere whose radius is about 0.4 of its atom's shortest bond.", "A label such as O1 counts that element's sites, in the structure's order.", "The values with spin–orbit coupling rest on a further run, with no atom moved and the spins started along c. All the others leave it out."], "caution": "Some of these results are doubtful; see the notes after them.", "structure": {"cell": {"a": 6.944, "b": 9.46, "c": 7.398, "beta": 116.64}, "sites": [["Pb", "4e", 0, 0.3163, 0.25], ["Cu", "4e", 0, 0.6929, 0.25], ["Os", "4a", 0, 0, 0], ["O", "4e", 0, 0.0607, 0.25], ["O", "8f", 0.0918, 0.1922, 0.5864], ["O", "8f", 0.2185, 0.45, 0.9022]], "relaxed_in": "r²SCAN+U (U = 3 eV on Cu)", "starting_structure": "a calculated one from the Alexandria database"}, "values": {"magnetic_order": "antiferromagnetic", "kind_of_order_is_decided_in_this_method": true, "net_moment_μB_per_formula_unit": 0.0, "site_moments_μB": {"Cu": [0.18, -0.18], "Os": [0.27, -0.27], "O1": [0.05, -0.05], "O2": [0.1, -0.1]}, "with_spin_orbit": {"sizes_of_spin_moments_μB": {"Cu": 0.19, "Os": 0.24}}, "without_it_on_the_same_k_points": {"sizes_of_spin_moments_μB": {"Cu": 0.18, "Os": 0.27}}, "list_of_orders": [{"order": "the ground state's order (spins opposed in all of the Cu–Os pairs at 3.61 Å, none of the Os–Os pairs at 3.70 Å and all at 5.86 Å)", "energy_meV_per_magnetic_atom": -4.7}, {"order": "parallel spins (0.1 μB on Cu)", "energy_meV_per_magnetic_atom": 0}, {"order": "spins opposed in all of the Os–Os pairs at 3.70 Å and all at 5.86 Å (no moment on Cu)", "energy_meV_per_magnetic_atom": 0.6}]}, "ground_state": {"method": "r²SCAN+U", "program": "dft", "energy_above_hull_meV_per_atom": 49}, "notes_on_the_results": {"notes": ["By their coarse meshes of k-points, the list's energies can be several meV off.", "Spins are parallel out to 3.44 Å, and opposed in all of the Cu–Os pairs at 3.61 Å and in none of the Os–Os pairs at 3.70 Å. The spins form alternating (100) layers, 3.1 Å apart. The pairs that O bridges at over 140° are Cu–O–Os at 3.61 Å (145°), all opposed; and Os–O–Os at 3.70 Å (145°), all parallel.", "This is the lowest state found from ten collinear starts. The list's distances and energies, per Cu or Os atom, are from rougher runs with fewer k-points, on the structure relaxed from parallel spins. With the two compared states relaxed and with the full k-points, this state lies 5.6 meV per Cu or Os atom below parallel spins. The list leaves out further states, from +2.2 up.", "The crystal comes out as a metal with its U, which suits insulators: a U favours moments, and an order of charges or orbitals that would open a gap can be missed.", "Spin–orbit coupling takes the ground state's density of states at the Fermi level from 0.06 to 0.10 per eV per atom."]}}